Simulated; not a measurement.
{"formula": "NbCrNi", "space_group": "Amm2", "property": "magnetocrystalline anisotropy and orbital moments", "method": {"name": "r²SCAN with spin–orbit coupling, in the projected form, by second variation, summed by tetrahedra, without the spins' canting", "program": "dft", "known_error": "On 20 ferromagnetic metals in our tests, given their measured structures and orders, it had the measured easy direction for 16 and the anisotropy constant within a factor of two for 10, but another order can reverse its sign. r²SCAN has no unique form for spins that can tilt. On 60 random magnets with small cells, in the DFT code but with smearing, older PAW data and coarser k-meshes, the spin–orbit part in its multicollinear form, which we trust less, differed from the projected form's by a median of 21%, and had the other sign for 6."}, "notes": ["The anisotropy is for 0 K, and includes the dipolar energy. We haven't tested the orbital moments against measurements.", "The remaining notes are on the crystal's structure and ground state.", "r²SCAN puts the magnetic metals Cr, Fe and Co too low in energy beside many of their compounds, so one that has been made can seem unstable, most of all where that element is among its competing phases.", "r²SCAN can give a metal moments that are too large, or that the real one lacks, and can choose the wrong order."], "caution": "Some of these results are doubtful; see the notes after them.", "structure": {"cell": {"a": 7.982, "b": 4.821, "c": 8.485}, "sites": [["Nb", "4c", 0.1884, 0, 0], ["Nb", "4c", 0.3163, 0, 0.3305], ["Cr", "4c", 0.2571, 0, 0.6628], ["Cr", "4d", 0, 0.2556, 0.7516], ["Ni", "2a", 0, 0, 0.4984], ["Ni", "2b", 0.5, 0, 0.834], ["Ni", "4e", 0.5, 0.2447, 0.079]], "relaxed_in": "r²SCAN", "starting_structure": "a calculated one from the Materials Project"}, "values": {"anisotropy_constant_MJ_per_m3": 0.062, "anisotropy_energy_meV_per_magnetic_atom": 0.016, "easy_axis": "[0 1 0.43]", "hard_axis": "a", "direction_is_clear_of_the_k_point_error": false, "spin_magnetisation_T": 0.14, "orbital_moments_μB": {"spins along [0 1 0.43]": {"Nb1": -0.005, "Nb2": -0.009, "Cr1": -0.008, "Cr2": -0.019, "Ni1": 0.001, "Ni2": 0.007, "Ni3": 0.0}, "spins along [0 4 −3]": {"Nb1": -0.006, "Nb2": -0.007, "Cr1": -0.008, "Cr2": -0.018, "Ni1": 0.01, "Ni2": 0.011, "Ni3": 0.006}}}, "ground_state": {"method": "r²SCAN", "program": "dft", "energy_above_hull_meV_per_atom": 120, "magnetic_order": "ferrimagnetic", "kind_of_order_is_decided_in_this_method": false}, "notes_on_the_results": {"notes": ["In the calculated order, spins are opposed in all of the Cr2–Cr2 pairs at 2.36 Å and in all at 2.46 Å. An element's sites are numbered as they come in the structure. The real crystal's pattern can be another.", "Spin–orbit coupling is added to the collinear state by second variation. In r²SCAN the spin moments within atomic spheres are Nb1 −0.32, Nb2 −0.44, Cr1 1.90, Cr2 ±1.92, Ni1 0.07, Ni2 −0.07, Ni3 ±0.03 μB. The magnetic atoms are taken to be those of Cr1 and Cr2.", "The easiest direction comes out as [0 1 0.43]. Spins along [0 4 −3] cost 0.0158 meV per magnetic atom more, and along a, the hardest, 0.0247. The barrier between the first two is K = 0.062 MJ/m³, to within about 0.057 from the k-points and how they are summed. K is too near its error, so which direction is easier isn't settled. The order has less symmetry than the crystal, and these directions are for one of its domains.", "In meV per magnetic atom, the energy along [0 4 −3] less that along [0 1 0.43] is made of +0.0118 from spin–orbit coupling in second variation with smearing, −0.0069 from removing the smearing and +0.0109 from the dipolar fields between the atoms (without a sample's shape). Half the change in each element's spin–orbit energy is Nb +0.0014, Cr +0.0114, Ni −0.0007. That splits what two elements cause together equally between them, and would add up to the first part if second order were exact. The shares leave out what removing the smearing adds, so they are at best a rough guide to which element causes the anisotropy.", "Orbital moments are means over a site's atoms, projected on orthogonalised (Löwdin) atomic orbitals, in second variation, and positive where parallel to the atom's spin.", "The anisotropy field 2|K|/M would be 1.10 T and the hardness 1.98, but no field, magnetic hardness or energy product is given as a value, since K's sign isn't settled.", "The dipolar part is summed over the spin density of the run without spin–orbit coupling. It leaves out each atom's field on itself, taking an atom to be all the points that lie nearest to it. With touching spheres as the atoms, it would be +0.0110 meV per magnetic atom, in place of +0.0109.", "In its projected form, r²SCAN sees the spin density only along the direction that is being tested, so a tilt of the spins away from that direction has no exchange field. Symmetry lets the spins cant when they lie along some of these directions. The projected form leaves out the energy of that canting, which can exceed the whole anisotropy, and reverse its sign.", "The finest k-mesh has 2,048 points. The directions' energies are summed on it by tetrahedra, which have no smearing but converge more slowly with the k-mesh. The density, the spin and orbital moments and the elements' shares have a Gaussian smearing of 0.1 eV. The PAW data and the cutoff, of 528 eV, are the defaults of the DFT code.", "The remaining notes are on the crystal's structure and ground state.", "The magnetic order is undecided, since the lowest states are too close to rank with confidence.", "In its magnetic order, a distortion shifts atoms by up to 0.07 Å, which is averaged out in the structure that is given."]}, "run_times": {"this_property": ["r²SCAN single point (12 atoms, 256 k-points, spin-polarised): 64 s on 8 vCPUs (Intel Xeon).", "NumPy and SciPy, dipolar sum over the spin density: 4 s on 8 vCPUs (Intel Xeon).", "r²SCAN single point with force-theorem magnetic anisotropy, continued from the converged state (12 atoms, 256 k-points, 2,048-point k-mesh for the non-self-consistent bands, spin-polarised): 9.9 min on 8 vCPUs (Intel Xeon).", "Together these used 88 vCPU-minutes."]}}